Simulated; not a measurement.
{"formula": "Ac4Cu3MnO12", "space_group": "Im-3m", "property": "relaxed structure and formation energy", "method": {"name": "r²SCAN+U (U = 1.7 eV on Mn)", "program": "dft", "known_error": "On oxides and halides with a U in our tests, it missed measured formation enthalpies by 0.03 eV per atom and volumes by 1% on average."}, "notes": ["A learned potential took the relaxation's first steps, and DFT finished it. No distortion of lower symmetry was looked for, except any that an order of spins or orbitals brings, so the crystal may be unstable against one.", "The values with spin–orbit coupling rest on a further run, with no atom moved and the spins started along c. All the others leave it out.", "The hull is built from a list of measured and predicted phases of these elements, in the same method. Most of those were relaxed by a learned potential and then loosely by DFT, which in a few left the potential's cell as it was.", "The energies of the metals with a U, and of O₂, F₂ and Cl₂, each have a shift that is fitted to measured formation enthalpies.", "The states at the Fermi level are averaged over about 0.1 eV.", "A label such as O1 counts that element's sites, in the structure's order.", "The formation energy is relative to fcc Cu, Mn's fitted energy, fcc Ac and O₂'s fitted energy.", "Our list of phases has no other structure of this formula, so none was compared.", "r²SCAN binds monovalent Cu in oxides too weakly against divalent Cu and the metal, by about 0.1 eV for each Cu atom in our test against measurement. So it makes Cu₂O unstable against CuO and Cu, though the real one is stable.", "Actinium has no stable isotope, so this crystal is radioactive.", "r²SCAN+U can choose the wrong magnetic order, or give one to a crystal that really has none."], "caution": "Some of these results are doubtful; see the notes after them.", "structure": {"cell": {"a": 7.846}, "sites": [["Cu", "6b", 0, 0.5, 0.5], ["Mn", "2a", 0, 0, 0], ["Ac", "8c", 0.25, 0.25, 0.25], ["O", "12d", 0.25, 0, 0.5], ["O", "12e", 0.2433, 0, 0]], "relaxed_in": "r²SCAN+U (U = 1.7 eV on Mn)", "before_relaxation": {"source": "a calculated one from the Alexandria database", "space_group": "Im-3m", "cell": {"a": 7.908}, "sites": [["Cu", "6b", 0, 0.5, 0.5], ["Mn", "2a", 0, 0, 0], ["Ac", "8c", 0.25, 0.25, 0.25], ["O", "12d", 0.25, 0, 0.5], ["O", "12e", 0.2446, 0, 0]]}}, "values": {"formation_energy_eV_per_atom": -2.542, "energy_above_hull_meV_per_atom": 5, "band_gap_eV": 0.0, "states_at_fermi_level_per_eV_per_atom": 0.08, "unenhanced_sommerfeld_coefficient_mJ_per_K2_per_mol_of_atoms": 0.2, "density_g_per_cm3": 9.25, "volume_Å3_per_atom": 12.08, "magnetic_order": "antiferromagnetic", "kind_of_order_is_decided_in_this_method": true, "net_moment_μB_per_formula_unit": 0.0, "formation_energy_with_spin_orbit_eV_per_atom": -2.537, "band_gap_with_spin_orbit_eV": 0.0, "states_at_fermi_level_with_spin_orbit_per_eV_per_atom": 0.08, "dimensions_of_bonding": 3, "is_polar": false, "nearest_neighbours_Å": {"Mn–O": 1.91, "Cu–O": 1.96, "Ac–O": 2.77}, "neighbours": {"Cu": "6 O (4 at 1.96 and 2 at 2.01 Å) [CuO₆ octahedron]", "Mn": "6 O at 1.91 Å [MnO₆ octahedron]", "Ac": "12 O at 2.77 Å [AcO₁₂ cuboctahedron]", "O1": "2 Cu at 1.96 Å (180° apart) and 4 Ac at 2.77 Å", "O2": "1 Mn at 1.91 Å, 1 Cu at 2.01 Å (Mn–O–Cu 180°) and 4 Ac at 2.77 Å"}, "shortest_distances_of_other_pairs_Å": {"Cu–Ac": 3.4, "Mn–Ac": 3.4, "Cu–Cu": 3.92, "Cu–Mn": 3.92, "Ac–Ac": 3.92}, "lowest_mixture_of_other_formulas": [{"formula": "Ac3Cu2MnO9", "space_group": "P-3m1", "share_of_atoms": 0.75, "formation_energy_eV_per_atom": -2.608, "structure_is_from": "Alexandria"}, {"formula": "AcCuO3", "space_group": "Pm-3m", "share_of_atoms": 0.25, "formation_energy_eV_per_atom": -2.366, "structure_is_from": "the Materials Project"}], "energy_above_that_mixture_meV_per_atom": 5}, "notes_on_the_results": {"notes": ["Through its 6 O, Cu shares faces with 8 Ac, and corners with 4 Cu (Cu–O–Cu 180°) and 2 Mn. Through its 6 O, Mn shares faces with 8 Ac, and corners with 6 Cu. Through its 12 O, Ac shares faces with 6 Cu, 2 Mn and 6 Ac, and corners with 12 Ac.", "The relaxed crystal is itself among the listed phases, one from Alexandria.", "Occupations of the d shells' natural orbitals, out of 1 for each spin, with U = 1.7 eV on Mn: Mn, majority 0.99 × 3, 0.55 × 2 and minority 0.30 × 2, 0.12 × 3.", "The electrons with a U may settle in several states, and this is the lowest that a search found in this cell.", "The crystal comes out as a metal with its U, which suits insulators: a U favours moments, and an order of charges or orbitals that would open a gap can be missed."]}, "run_times": {"relaxation_and_ground_state": ["The learned potential PET-OMat, first guess at the structure, which DFT may not use (20 atoms): 8 s on 4 vCPUs (AMD EPYC).", "r²SCAN+U single point, 25 runs: from 25 s (20 atoms, 5×5×5 k-mesh, light settings) to 5.2 min (20 atoms, 5×5×5 k-mesh, spin-polarised, light settings) on 4 vCPUs, summing to 30 min.", "r²SCAN+U single point, 9 runs (spin-polarised): from 23 s (20 atoms, 4×4×4 k-mesh, light settings) to 4.6 min (40 atoms, 54 k-points, light settings) on 16 vCPUs (Intel Xeon), summing to 10 min.", "r²SCAN+U search for the lowest filling of the orbitals, 2 runs (spin-polarised, light settings): 22 s (20 atoms, 3×3×3 k-mesh) and 26 s (40 atoms, 2×2×2 k-mesh) on 4 vCPUs (AMD EPYC).", "r²SCAN+U relaxation, 3 runs (spin-polarised): from 63 s (20 atoms, 6×6×6 k-mesh, 5 steps) to 3.4 min (40 atoms, 5×5×5 k-mesh, 5 steps) on 16 vCPUs, summing to 6.0 min.", "r²SCAN+U single point with band energies (40 atoms, 256 k-points, bands at 36 k-points, spin-polarised): 2.0 min on 16 vCPUs (Intel Xeon).", "r²SCAN+U single point with density of states (40 atoms, 54 k-points, 432-point k-mesh for the density of states, spin-polarised): 53 s on 16 vCPUs (Intel Xeon).", "r²SCAN+U+SOC single point with density of states (40 atoms, 54 k-points, 432-point k-mesh for the density of states): 19 min on 32 vCPUs (Intel Xeon).", "Together these used 17 vCPU-hours."]}}